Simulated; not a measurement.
{"material": "amorphous Be₂Y₂O₅ on monolayer MoS₂", "family": "amorphous insulators on monolayer channels", "design": {"channel": "MoS2", "host": "Be", "guest": "Y", "share": 0.5, "nitrogen": 0}, "what": "one periodic stack of amorphous Be₂Y₂O₅ and monolayer MoS₂, with two interfaces", "formula": "Be28Mo12Y28H8O74S24", "method": "A stack is periodic, with one perfect trigonal prismatic sheet of 12 formula units between the two faces of a film of the insulator. The film was melted and quenched alone by the learned potential PET-MAD, with every mass set to 25 u, and four hydrogens on each face, which extra anions balance (two H₂O in an oxide). Restraints kept it within 21 Å, the anions apart, and each hydrogen on an anion near its face. That potential, with D3's dispersion, laid the sheet on the film and set the stack's height. Then r²SCAN+rVV10 relaxed its atoms for up to about eight steps at Γ, and r²SCAN at one other k-point lined up the sheet and the film's middle by the potentials at their atoms. The insulator's edges are medians over 6 cells of the glass alone, which PET-MAD quenched and r²SCAN relaxed. They are from PBE0 with 1/ε∞ of exact exchange, in one snapshot of PET-MAD's zero-point and 300 K vibrations. The sheet is cut from the 2H crystal, as r²SCAN+rVV10 relaxes that. Its edges are the free sheet's in HSE06, each moved as spin–orbit coupling moves r²SCAN's. The code is our DFT code, but for the crystal, the spin–orbit shifts and the glass's ε∞, which are VASP's.", "check_against_measurements": {"summary": "This method failed its check, against 20 barriers for holes by photoemission on MoS₂ and WS₂ of one or more layers. A change of insulator was 1.31 eV off (root mean square), where 0.5 was allowed and predicting no change gives 1.28. The values were 1.0 eV off, and the worst, one each of TiO₂ and ZnO, 2.5 eV. Three changes of channel on silica were 0.95 eV off, against 0.57. Six conduction edges by internal photoemission were from 0.4 eV too low to 1.4 eV too high. These figures are from before hydrogen was tethered to the anions in the melt. The channel's gap, which the barrier for electrons subtracts, is unchecked, as are the density, the permittivity and the bonds.", "properties": {}}, "caveats": ["The barriers rest on the dipoles of the film's faces, which the potential and the assumed amount of hydrogen set, and the standard errors leave that out. The potential feels no long-range field, and nothing keeps a film unpolarised. So a stack's barriers are for the film's middle, between faces whose own can differ by 2 eV. An insulator that is grown on a sheet may meet it quite differently, and its screening of the sheet's gap isn't included.", "A stack has a gap if r²SCAN gives it over 0.3 eV at its one k-point. The others are averaged in, and the mean is unsound if they are the majority.", "By our own rule, a cell is partly crystallised if its cations' strongest Bragg peak is over half a perfect crystal's. Glassy ones have 0.15 to 0.4 of it, and some lie between.", "The hybrid's gaps of these glasses can miss those of real films by about 2 eV either way. Silica's is 9.9 eV against a measured 8.9 (Afanas'ev and Stesmans, 2000).", "The quick quench leaves defects in some films, such as molecules of water, or silicon with under four anions."], "this_stack": {"electron_barrier_ev": 3.463, "hole_barrier_ev": 1.028, "r2scan_gap_at_one_k_point_ev": 1.698}, "mean_of_all_stacks": {"electron_barrier_ev": 3.747, "hole_barrier_ev": 0.743, "percent_with_a_gap": 100.0}, "partly_crystallised": false, "strongest_bragg_peak_of_the_cations": 0.161, "closest_pair_across_without_hydrogen": {"atoms": "S–Be", "angstrom": 2.76}, "hydrogens_on_no_anion": 0, "oxygens_with_two_or_more_hydrogens": 0, "quench_ps": 15.3, "structure_from_learned_potential": {"lattice_angstrom": [[11.0, 0.0, 0.0], [-5.5, 9.526, 0.0], [0.0, 0.0, 23.157]], "sites_fractional": [["Mo", 0.1564, 0.6626, 0.068], ["S", 0.8215, 0.3289, 0.0022], ["S", 0.8242, 0.3296, 0.1363], ["Mo", 0.3225, 0.9939, 0.0694], ["S", 0.9882, 0.6614, 0.0021], ["S", 0.9914, 0.6614, 0.1363], ["Mo", 0.1546, 0.1597, 0.069], ["S", 0.8229, 0.8289, 0.003], ["S", 0.823, 0.83, 0.1372], ["Mo", 0.3243, 0.4982, 0.068], ["S", 0.9888, 0.1605, 0.0017], ["S", 0.9899, 0.1632, 0.1362], ["Mo", 0.4905, 0.8293, 0.0689], ["S", 0.1566, 0.4962, 0.0006], ["S", 0.158, 0.4971, 0.1338], ["Mo", 0.4903, 0.3287, 0.0699], ["S", 0.1558, 0.9937, 0.0022], ["S", 0.1577, 0.9951, 0.1363], ["Mo", 0.6565, 0.6624, 0.0698], ["S", 0.3229, 0.3287, 0.0027], ["S", 0.3202, 0.3296, 0.1349], ["Mo", 0.8227, 0.996, 0.0697], ["S", 0.4925, 0.6643, 0.0015], ["S", 0.49, 0.6633, 0.1358], ["Mo", 0.6563, 0.1615, 0.0701], ["S", 0.3239, 0.8294, 0.0016], ["S", 0.3227, 0.8272, 0.1361], ["Mo", 0.8231, 0.4958, 0.0696], ["S", 0.4894, 0.1609, 0.0036], ["S", 0.4883, 0.1609, 0.1371], ["Mo", 0.9901, 0.828, 0.07], ["S", 0.6564, 0.4957, 0.0028], ["S", 0.657, 0.4966, 0.137], ["Mo", 0.9896, 0.3289, 0.0681], ["S", 0.6573, 0.9965, 0.0023], ["S", 0.656, 0.9948, 0.137], ["O", 0.864, 0.4283, 0.4366], ["Be", 0.809, 0.857, 0.5559], ["Y", 0.9416, 0.0646, 0.4558], ["O", 0.4206, 0.9839, 0.3922], ["O", 0.5461, 0.276, 0.3637], ["Be", 0.9115, 0.657, 0.5602], ["Y", 0.2344, 0.4175, 0.5269], ["O", 0.2739, 0.8398, 0.4813], ["O", 0.6471, 0.6901, 0.2923], ["Be", 0.4042, 0.9873, 0.4645], ["Y", 0.4031, 0.2044, 0.7175], ["Y", 0.6089, 0.5202, 0.6138], ["Y", 0.214, 0.3493, 0.377], ["O", 0.7073, 0.2076, 0.5965], ["Y", 0.926, 0.6296, 0.6942], ["O", 0.178, 0.2983, 0.2832], ["O", 0.0892, 0.7906, 0.638], ["Be", 0.3302, 0.4827, 0.6757], ["Y", 0.0013, 0.072, 0.7332], ["Be", 0.5253, 0.7273, 0.5954], ["Be", 0.0126, 0.1373, 0.6193], ["O", 0.8468, 0.8371, 0.7352], ["O", 0.6022, 0.2043, 0.7377], ["Y", 0.2852, 0.3181, 0.8165], ["O", 0.2016, 0.5107, 0.6974], ["O", 0.218, 0.5658, 0.3343], ["Be", 0.536, 0.9412, 0.3673], ["O", 0.8762, 0.977, 0.3685], ["O", 0.1963, 0.1014, 0.7722], ["O", 0.2348, 0.1424, 0.3511], ["O", 0.8594, 0.215, 0.4891], ["O", 0.2041, 0.8847, 0.3089], ["O", 0.881, 0.3256, 0.8297], ["Y", 0.6902, 0.0207, 0.5492], ["O", 0.5205, 0.9244, 0.2956], ["Be", 0.2698, 0.6837, 0.7133], ["O", 0.4666, 0.6147, 0.6443], ["O", 0.4258, 0.751, 0.7534], ["O", 0.5033, 0.7943, 0.3934], ["O", 0.2479, 0.3745, 0.6212], ["O", 0.6932, 0.0852, 0.3675], ["O", 0.6047, 0.244, 0.8777], ["O", 0.3356, 0.1912, 0.884], ["Be", 0.4307, 0.6367, 0.7922], ["Y", 0.5177, 0.9846, 0.7646], ["O", 0.9244, 0.0372, 0.5711], ["O", 0.4397, 0.347, 0.2582], ["Y", 0.0854, 0.473, 0.7826], ["Y", 0.7225, 0.3795, 0.7995], ["O", 0.2971, 0.5219, 0.8221], ["O", 0.5808, 0.6463, 0.7816], ["Y", 0.102, 0.9571, 0.5751], ["Y", 0.459, 0.6984, 0.3027], ["Be", 0.0953, 0.896, 0.2708], ["Be", 0.9555, 0.3353, 0.4364], ["O", 0.0034, 0.6219, 0.5196], ["O", 0.1834, 0.2552, 0.4611], ["Be", 0.236, 0.1495, 0.4854], ["Be", 0.2548, 0.8849, 0.6589], ["O", 0.3279, 0.529, 0.2411], ["Y", 0.4694, 0.171, 0.5558], ["O", 0.6864, 0.7926, 0.6035], ["O", 0.3282, 0.9748, 0.7173], ["O", 0.6978, 0.5522, 0.43], ["Be", 0.1833, 0.478, 0.2742], ["O", 0.971, 0.2442, 0.3864], ["Be", 0.8902, 0.2018, 0.8053], ["O", 0.8234, 0.5388, 0.606], ["O", 0.4369, 0.5209, 0.3788], ["O", 0.8931, 0.7808, 0.554], ["Be", 0.3181, 0.3872, 0.2496], ["O", 0.0919, 0.4682, 0.5846], ["Be", 0.4592, 0.8845, 0.6357], ["Be", 0.4437, 0.1413, 0.8682], ["Y", 0.1812, 0.9303, 0.4078], ["O", 0.2641, 0.192, 0.552], ["Y", 0.7744, 0.2118, 0.6845], ["O", 0.5489, 0.0547, 0.4963], ["Be", 0.7471, 0.6817, 0.7647], ["O", 0.8347, 0.6211, 0.796], ["O", 0.0693, 0.6855, 0.4043], ["Y", 0.6457, 0.2175, 0.4277], ["Be", 0.0124, 0.5708, 0.4552], ["Y", 0.4146, 0.1013, 0.3105], ["O", 0.0396, 0.4655, 0.2548], ["Y", 0.2304, 0.7208, 0.5644], ["Be", 0.5319, 0.4915, 0.7506], ["O", 0.8871, 0.4262, 0.722], ["O", 0.0281, 0.7916, 0.8617], ["O", 0.7408, 0.88, 0.4946], ["O", 0.8187, 0.085, 0.2782], ["O", 0.051, 0.2448, 0.7947], ["O", 0.3952, 0.003, 0.836], ["Be", 0.8114, 0.5196, 0.4031], ["Be", 0.1568, 0.1473, 0.2964], ["O", 0.311, 0.7731, 0.657], ["O", 0.8135, 0.5179, 0.3377], ["O", 0.3752, 0.4101, 0.7242], ["Y", 0.599, 0.4857, 0.3351], ["O", 0.1286, 0.1073, 0.6488], ["O", 0.1405, 0.6903, 0.7531], ["O", 0.9819, 0.2314, 0.6595], ["Y", 0.8473, 0.8801, 0.2841], ["Be", 0.8492, 0.1077, 0.3538], ["Y", 0.0284, 0.6324, 0.3098], ["Y", 0.1892, 0.8973, 0.7978], ["O", 0.077, 0.0229, 0.258], ["Be", 0.2767, 0.2486, 0.615], ["Be", 0.6275, 0.4691, 0.4867], ["O", 0.3579, 0.1118, 0.4685], ["O", 0.4794, 0.8323, 0.576], ["O", 0.6492, 0.3521, 0.5099], ["O", 0.0894, 0.9921, 0.4772], ["Be", 0.1181, 0.4016, 0.6423], ["O", 0.5107, 0.3638, 0.7921], ["O", 0.7838, 0.0788, 0.7644], ["O", 0.1023, 0.4736, 0.457], ["O", 0.3223, 0.9712, 0.5985], ["O", 0.68, 0.5665, 0.7073], ["O", 0.6311, 0.1839, 0.2657], ["Y", 0.8672, 0.3899, 0.5457], ["O", 0.447, 0.2949, 0.6308], ["O", 0.9545, 0.7596, 0.2671], ["O", 0.3667, 0.6289, 0.4975], ["Y", 0.6361, 0.7931, 0.701], ["O", 0.5433, 0.521, 0.5226], ["O", 0.5946, 0.9676, 0.6726], ["Y", 0.2804, 0.6841, 0.4211], ["Y", 0.5745, 0.68, 0.4529], ["Be", 0.6627, 0.0702, 0.2939], ["H", 0.4955, 0.3687, 0.2234], ["H", 0.6952, 0.2782, 0.2784], ["H", 0.9979, 0.4275, 0.218], ["H", 0.8796, 0.1616, 0.2534], ["H", 0.3524, 0.2304, 0.9224], ["H", 0.9056, 0.6854, 0.8264], ["H", 0.0026, 0.7946, 0.901], ["H", 0.661, 0.2123, 0.897]]}, "structure_after_r2scan": {"lattice_angstrom": [[11.0, 0.0, 0.0], [-5.5, 9.526, 0.0], [0.0, 0.0, 23.157]], "sites_fractional": [["Mo", 0.1526, 0.6609, 0.0666], ["S", 0.8189, 0.3275, 0.0002], ["S", 0.821, 0.328, 0.1352], ["Mo", 0.3187, 0.9936, 0.0677], ["S", 0.9849, 0.6605, 0.0], ["S", 0.9873, 0.6603, 0.1351], ["Mo", 0.1515, 0.1596, 0.0677], ["S", 0.82, 0.828, 0.0006], ["S", 0.8198, 0.8286, 0.1359], ["Mo", 0.3207, 0.4971, 0.0668], ["S", 0.9861, 0.1602, 0.9998], ["S", 0.9863, 0.162, 0.1351], ["Mo", 0.4869, 0.8284, 0.0671], ["S", 0.1532, 0.4949, 0.9987], ["S", 0.1548, 0.4957, 0.1331], ["Mo", 0.4861, 0.3276, 0.0683], ["S", 0.1522, 0.9934, 0.0002], ["S", 0.1533, 0.9936, 0.1352], ["Mo", 0.6531, 0.6616, 0.0678], ["S", 0.3191, 0.3284, 0.0013], ["S", 0.3172, 0.3288, 0.1343], ["Mo", 0.8196, 0.995, 0.0678], ["S", 0.4883, 0.6629, 0.9994], ["S", 0.4871, 0.6626, 0.1346], ["Mo", 0.653, 0.1611, 0.0684], ["S", 0.3199, 0.8284, 0.9996], ["S", 0.319, 0.8264, 0.1349], ["Mo", 0.8196, 0.4942, 0.0678], ["S", 0.4858, 0.1601, 0.0016], ["S", 0.485, 0.1599, 0.1358], ["Mo", 0.9865, 0.8273, 0.0682], ["S", 0.6524, 0.4939, 0.0006], ["S", 0.6533, 0.4949, 0.1356], ["Mo", 0.987, 0.3281, 0.0667], ["S", 0.6536, 0.9959, 0.0001], ["S", 0.6525, 0.994, 0.1355], ["O", 0.8661, 0.4277, 0.4348], ["Be", 0.8088, 0.8573, 0.5573], ["Y", 0.9418, 0.0649, 0.4578], ["O", 0.4205, 0.9813, 0.393], ["O", 0.5511, 0.276, 0.3637], ["Be", 0.9133, 0.6571, 0.5606], ["Y", 0.2336, 0.4182, 0.5271], ["O", 0.2746, 0.8403, 0.4834], ["O", 0.6482, 0.6882, 0.2909], ["Be", 0.4055, 0.9875, 0.4656], ["Y", 0.3991, 0.2003, 0.7168], ["Y", 0.6135, 0.5239, 0.6151], ["Y", 0.2157, 0.3499, 0.3789], ["O", 0.7099, 0.2097, 0.5967], ["Y", 0.9309, 0.6321, 0.6945], ["O", 0.1774, 0.3022, 0.2838], ["O", 0.0976, 0.7947, 0.6352], ["Be", 0.3309, 0.4808, 0.676], ["Y", 0.9997, 0.0674, 0.734], ["Be", 0.5249, 0.7286, 0.5975], ["Be", 0.0196, 0.1411, 0.6207], ["O", 0.8443, 0.8321, 0.7328], ["O", 0.6003, 0.204, 0.7372], ["Y", 0.2815, 0.3146, 0.8165], ["O", 0.2018, 0.5082, 0.6983], ["O", 0.2219, 0.5661, 0.3346], ["Be", 0.5362, 0.9398, 0.3674], ["O", 0.8745, 0.973, 0.3702], ["O", 0.1935, 0.0981, 0.7741], ["O", 0.2368, 0.1472, 0.3515], ["O", 0.8611, 0.2158, 0.4896], ["O", 0.2049, 0.8887, 0.3097], ["O", 0.8717, 0.3177, 0.828], ["Y", 0.687, 0.0176, 0.552], ["O", 0.521, 0.9218, 0.2956], ["Be", 0.2713, 0.6818, 0.7144], ["O", 0.4692, 0.6139, 0.6461], ["O", 0.4259, 0.7515, 0.755], ["O", 0.505, 0.7936, 0.3937], ["O", 0.2476, 0.3733, 0.6206], ["O", 0.6933, 0.0835, 0.3672], ["O", 0.6078, 0.2506, 0.878], ["O", 0.3395, 0.196, 0.8858], ["Be", 0.4295, 0.6341, 0.7921], ["Y", 0.5167, 0.9853, 0.7649], ["O", 0.9318, 0.039, 0.5723], ["O", 0.4359, 0.342, 0.2584], ["Y", 0.0809, 0.4686, 0.7826], ["Y", 0.7201, 0.3825, 0.7974], ["O", 0.295, 0.5193, 0.822], ["O", 0.5789, 0.643, 0.7803], ["Y", 0.1003, 0.9583, 0.5757], ["Y", 0.4597, 0.6957, 0.3035], ["Be", 0.0969, 0.8998, 0.2712], ["Be", 0.9561, 0.3346, 0.4366], ["O", 0.0024, 0.6207, 0.5191], ["O", 0.1862, 0.2553, 0.4628], ["Be", 0.2384, 0.1489, 0.4863], ["Be", 0.2584, 0.8824, 0.6618], ["O", 0.329, 0.5285, 0.2398], ["Y", 0.4751, 0.1747, 0.5563], ["O", 0.6875, 0.7977, 0.6056], ["O", 0.3233, 0.9702, 0.7207], ["O", 0.7014, 0.554, 0.4295], ["Be", 0.1837, 0.474, 0.275], ["O", 0.9713, 0.2417, 0.3871], ["Be", 0.8851, 0.1959, 0.8041], ["O", 0.8276, 0.5411, 0.6073], ["O", 0.4398, 0.5204, 0.3778], ["O", 0.8923, 0.7802, 0.5556], ["Be", 0.3189, 0.3876, 0.2503], ["O", 0.0929, 0.4697, 0.5858], ["Be", 0.4504, 0.8992, 0.6316], ["Be", 0.4475, 0.1476, 0.8679], ["Y", 0.182, 0.9297, 0.4096], ["O", 0.2669, 0.1869, 0.5534], ["Y", 0.773, 0.2105, 0.6846], ["O", 0.5512, 0.0546, 0.4969], ["Be", 0.7442, 0.677, 0.7629], ["O", 0.8366, 0.6245, 0.7971], ["O", 0.0717, 0.6863, 0.4044], ["Y", 0.6492, 0.2163, 0.4285], ["Be", 0.013, 0.5692, 0.4549], ["Y", 0.4154, 0.1016, 0.3119], ["O", 0.0422, 0.4677, 0.2547], ["Y", 0.2298, 0.7168, 0.5656], ["Be", 0.5292, 0.4868, 0.751], ["O", 0.888, 0.4276, 0.7219], ["O", 0.024, 0.8109, 0.8639], ["O", 0.7424, 0.8812, 0.4965], ["O", 0.8195, 0.0822, 0.2787], ["O", 0.0463, 0.2407, 0.7945], ["O", 0.3974, 0.0068, 0.8375], ["Be", 0.8141, 0.5206, 0.4023], ["Be", 0.1582, 0.151, 0.297], ["O", 0.3102, 0.7689, 0.6583], ["O", 0.8178, 0.5232, 0.3368], ["O", 0.3725, 0.4057, 0.7245], ["Y", 0.601, 0.4849, 0.3351], ["O", 0.1344, 0.109, 0.6506], ["O", 0.1387, 0.6883, 0.7547], ["O", 0.983, 0.2312, 0.6605], ["Y", 0.8474, 0.8779, 0.2855], ["Be", 0.8488, 0.1047, 0.3549], ["Y", 0.0324, 0.6355, 0.3097], ["Y", 0.1893, 0.8966, 0.8006], ["O", 0.0779, 0.0264, 0.2585], ["Be", 0.2816, 0.2507, 0.6151], ["Be", 0.6334, 0.472, 0.487], ["O", 0.3592, 0.1103, 0.4691], ["O", 0.4768, 0.8286, 0.5758], ["O", 0.6536, 0.3532, 0.5095], ["O", 0.0909, 0.9924, 0.478], ["Be", 0.1179, 0.4006, 0.6431], ["O", 0.5052, 0.3583, 0.793], ["O", 0.7786, 0.0708, 0.7636], ["O", 0.1032, 0.4735, 0.4572], ["O", 0.3559, 0.9782, 0.6068], ["O", 0.68, 0.5537, 0.7098], ["O", 0.6304, 0.1804, 0.2643], ["Y", 0.8693, 0.3899, 0.5463], ["O", 0.45, 0.2983, 0.631], ["O", 0.9586, 0.7621, 0.2651], ["O", 0.3683, 0.6261, 0.4963], ["Y", 0.6342, 0.7999, 0.7019], ["O", 0.5512, 0.5251, 0.5235], ["O", 0.5912, 0.9713, 0.6713], ["Y", 0.2832, 0.6866, 0.4221], ["Y", 0.5781, 0.6814, 0.4533], ["Be", 0.663, 0.0679, 0.2937], ["H", 0.4932, 0.3623, 0.2242], ["H", 0.6974, 0.2756, 0.2753], ["H", 0.9887, 0.4161, 0.2217], ["H", 0.8856, 0.1603, 0.2556], ["H", 0.3733, 0.2529, 0.9202], ["H", 0.9024, 0.6914, 0.8272], ["H", 0.988, 0.8273, 0.8989], ["H", 0.6687, 0.2166, 0.8909]]}, "definitions": "The barrier for holes is the channel's valence edge less the insulator's, and that for electrons is the insulator's conduction edge less the channel's. By our own rule, the glass's valence edge passes over one filled level for every 20 anions, which in oxides usually puts it 0.2 to 0.7 eV under the highest, and with nitrogen can put it further. Its conduction edge passes over up to as many empty levels that are spread over fewer than ten atoms.", "run_times": ["r²SCAN and HSE06 on the channel in our DFT code, 2 runs (3 to 12 atoms): 8 to 30 s each on 16 vCPUs (AMD EPYC, Intel Xeon).", "melt, quench and vibrations of the glass with PET-MAD, 6 runs (117 atoms): 1,626 to 2,444 s each on 4 vCPUs (AMD EPYC).", "r²SCAN relaxation of the glass in our DFT code, 6 runs (117 atoms): 111 to 686 s each on 16 vCPUs (AMD EPYC, Intel Xeon).", "levels of the glass in our DFT code, once with HSE06 and twice with dielectric-dependent PBE0, 6 runs (117 atoms): 167 to 436 s each on 16 vCPUs (AMD EPYC, Intel Xeon).", "melt and quench of the film with PET-MAD, 16 runs (138 atoms): 2,258 to 4,412 s each on 4 vCPUs (AMD EPYC).", "relaxation of the sheet on the film with PET-MAD and D3, 16 runs (174 atoms): 532 to 714 s each on 4 vCPUs (AMD EPYC).", "r²SCAN+rVV10 relaxation of the stack in our DFT code, 16 runs (174 atoms): 68 to 179 s each on 16 vCPUs (AMD EPYC, Intel Xeon)."]}